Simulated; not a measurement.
{"formula": "Li6Zr2O7", "space_group": "C2/c", "property": "orbital make-up of the electronic states", "method": {"name": "r²SCAN, with Löwdin's projections of the states", "program": "our DFT code", "known_error": "In our tests on 61 crystals, our DFT code and VASP agreed within 0.05 eV on a centre and 1 point on a share nine times in ten, but another choice of orbitals often changes a share by 10 to 60% of itself, and typically moves a centre by 0.1 eV, or by 0.3 for an early metal's d and 0.7 for a metal's p."}, "notes": ["Our DFT code projects the states on free atoms' orbitals, made orthogonal by Löwdin's method, and our own script averages over energy, so counts and shares are approximate.", "A shell's centre is the mean energy of the middle 80% of its filled states, over all its element's atoms, and its marks are the means around their 10% and 90% points. Its count includes its share of the bonds, so a formally empty shell has one too.", "What a shell has below the lowest energy that is counted, as in the 2s bands of N, O and F, is left out, so its count can be short.", "Energies are from the valence-band top, and states are counted down to −12 eV. A shell may have gaps between its marks, so its centre is a mean and needn't be a level. Weight in a distant band can pull a mark far out, and the centre too.", "The shares of the highest filled and the lowest empty state are means over any states that are degenerate with them. Those within 0.3 eV can differ, since a flatter band nearby can outweigh that state.", "The rest of the states lies in shells that aren't named, such as most elements' outer s, or in no orbital, as between the atoms. Most metals' empty p shells aren't projected on, so their neighbours' counts and shares take in part of that weight.", "The remaining notes are on the crystal's structure and ground state.", "The gap in r²SCAN is typically 20 to 30% too narrow, by our tests."], "values": {"filled_shells": {"Zr 4d": {"electrons_per_atom": 1.9, "centre_eV": -2.84, "lower_mark_eV": -3.5, "upper_mark_eV": -1.4}, "O 2p": {"electrons_per_atom": 5.2, "centre_eV": -1.67, "lower_mark_eV": -3.3, "upper_mark_eV": -0.4}}, "shares_within_0.3_eV_of_the_valence_band_top_percent": {"O 2p": 97, "Zr 4d": 1, "the rest": 2}, "shares_within_0.3_eV_of_the_conduction_band_bottom_percent": {"Zr 4d": 75, "O 2p": 9, "the rest": 16}, "shares_of_the_highest_filled_state_percent": {"O 2p": 98, "the rest": 2}, "shares_of_the_lowest_empty_state_percent": {"Zr 4d": 68, "O 2p": 7, "the rest": 25}}, "structure": {"cell": {"a": 10.418, "b": 5.979, "c": 10.198, "beta": 100.21}, "sites": [["Li", "8f", 0.0599, 0.1441, 0.0841], ["Li", "8f", 0.0671, 0.3995, 0.6015], ["Li", "8f", 0.2064, 0.1286, 0.8956], ["Zr", "8f", 0.1834, 0.3791, 0.3645], ["O", "4e", 0, 0.3428, 0.25], ["O", "8f", 0.1214, 0.3772, 0.9785], ["O", "8f", 0.1326, 0.1311, 0.5023], ["O", "8f", 0.2543, 0.1131, 0.2574]], "relaxed_in": "r²SCAN", "starting_structure": "a measured one from the Crystallography Open Database"}, "ground_state": {"method": "r²SCAN", "program": "our DFT code", "energy_above_hull_meV_per_atom": 0, "magnetic_order": "none"}, "run_times": {"this_property": ["Our DFT code, r²SCAN single point with density of states (30 atoms, 75 k-points, 726-point k-mesh for the density of states): 47 s on 16 vCPUs (AMD EPYC)."]}}